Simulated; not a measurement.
{"formula": "CaCoP", "space_group": "P4/nmm", "property": "magnetocrystalline anisotropy and orbital moments", "method": {"name": "r²SCAN with spin–orbit coupling, in the projected form, by second variation, summed by tetrahedra", "program": "dft", "known_error": "On 20 ferromagnetic metals in our tests, given their measured structures and orders, it had the measured easy direction for 16 and the anisotropy constant within a factor of two for 10, but another order can reverse its sign. r²SCAN has no unique form for spins that can tilt. On 60 random magnets with small cells, in the DFT code but with smearing, older PAW data and coarser k-meshes, the spin–orbit part in its multicollinear form, which we trust less, differed from the projected form's by a median of 21%, and had the other sign for 6. In the projected form, second variation came within 10% of self-consistent runs for 56 of the 58 of those that had both."}, "notes": ["The anisotropy is for 0 K, and includes the dipolar energy. We haven't tested the orbital moments against measurements.", "The remaining notes are on the crystal's structure and ground state.", "r²SCAN puts the magnetic metals Cr, Fe and Co too low in energy beside many of their compounds, so one that has been made can seem unstable, most of all where that element is among its competing phases.", "r²SCAN+rVV10 can give a metal moments that are too large, or that the real one lacks, and can choose the wrong order."], "caution": "The crystal's structure or ground state is in some doubt; see the notes after the results.", "structure": {"origin_choice": 2, "cell": {"a": 3.755, "c": 7.96}, "sites": [["Ca", "2c", 0.25, 0.25, 0.3029], ["Co", "2a", 0.75, 0.25, 0], ["P", "2c", 0.25, 0.25, 0.8533]], "relaxed_in": "r²SCAN+rVV10", "starting_structure": "a calculated one from the Alexandria database"}, "values": {"anisotropy_constant_MJ_per_m3": -0.31, "anisotropy_energy_meV_per_magnetic_atom": -0.11, "easy_plane_at_right_angles_to": "c", "direction_is_clear_of_the_k_point_error": true, "spin_magnetisation_T": 0.11, "orbital_moments_μB": {"spins along c": {"Co": 0.009}, "spins along a": {"Co": 0.003}}}, "ground_state": {"method": "r²SCAN+rVV10", "program": "dft", "energy_above_hull_meV_per_atom": 97, "magnetic_order": "ferromagnetic", "kind_of_order_is_decided_in_this_method": false}, "notes_on_the_results": {"notes": ["Spin–orbit coupling is added to the collinear state by second variation. In r²SCAN the spin moments within atomic spheres are Co 0.57 μB.", "The spins lie in the plane at right angles to c. Along c they cost 0.108 meV per magnetic atom more, so K = −0.308 MJ/m³, to within about 0.017 from the k-points and how they are summed.", "In meV per magnetic atom, the energy along a less that along c is made of −0.100 from spin–orbit coupling in second variation with smearing, −0.004 from removing the smearing and −0.004 from the dipolar fields between the atoms (without a sample's shape). Half the change in each element's spin–orbit energy is Ca −0.003, Co −0.100, P +0.005. That splits what two elements cause together equally between them, and would add up to the first part if second order were exact.", "Orbital moments are means over a site's atoms, projected on orthogonalised (Löwdin) atomic orbitals, in second variation, and positive where parallel to the atom's spin.", "The anisotropy field 2|K|/M would be 7.0 T, but no field, magnetic hardness or energy product is given as a value where μ₀M is under 0.2 T.", "The dipolar part is summed over the spin density of the run without spin–orbit coupling. It leaves out each atom's field on itself, taking an atom to be all the points that lie nearest to it. With touching spheres as the atoms, it would be −0.003 meV per magnetic atom, in place of −0.004.", "In its projected form, r²SCAN sees the spin density only along the direction that is being tested, so a tilt of the spins away from that direction has no exchange field.", "The finest k-mesh has 3,456 points. The directions' energies are summed on it by tetrahedra, which have no smearing but converge more slowly with the k-mesh. The density, the spin and orbital moments and the elements' shares have a Gaussian smearing of 0.1 eV. The PAW data and the cutoff, of 561 eV, are the defaults of the DFT code.", "The remaining notes are on the crystal's structure and ground state.", "The magnetic order is undecided, since the lowest states are too close to rank with confidence."]}, "run_times": {"this_property": ["r²SCAN single point (6 atoms, 432 k-points, spin-polarised): 19 s on 4 vCPUs (Intel Xeon).", "NumPy and SciPy, dipolar sum over the spin density: 3 s on 4 vCPUs (Intel Xeon).", "r²SCAN single point with force-theorem magnetic anisotropy, continued from the converged state (6 atoms, 432 k-points, 3,456-point k-mesh for the non-self-consistent bands, spin-polarised): 2.0 min on 4 vCPUs (Intel Xeon).", "Together these used 9.7 vCPU-minutes."]}}